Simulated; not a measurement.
{"formula": "C14H12Cl2OS", "space_group": "P1", "property": "electric field gradients and quadrupole couplings", "method": {"name": "r²SCAN+rVV10", "program": "dft", "known_error": "In our tests on 74 crystals, 83 quadrupole couplings of various elements lay typically 10% from the measured ones, and within 25% four times in five, though small ones can be far off."}, "notes": ["The gradients are for atoms at rest. Vzz is the tensor's principal value of largest size. A coupling is the size of eQVzz/h, for the isotope's tabulated quadrupole moment Q (Stone, IAEA, INDC(NDS)-0833, 2021). A site's number counts its element's sites in the structure's order.", "Our tests had no ²H. Where water or a CH₃, NH₃ or NH₄ group turns, a measured coupling is an average, and can be far smaller.", "The remaining notes are on the crystal's structure and ground state.", "In a crystal of molecules, the gap in r²SCAN+rVV10 was typically 35 to 45% narrower than by G₀W₀ in our tests."], "values": {"sites": {"C1": {"Vzz_1e21_V_per_m2": 2.62, "asymmetry": 0.23}, "C2": {"Vzz_1e21_V_per_m2": 3.18, "asymmetry": 0.2}, "C3": {"Vzz_1e21_V_per_m2": 3.22, "asymmetry": 0.03}, "C4": {"Vzz_1e21_V_per_m2": 2.99, "asymmetry": 0.13}, "C5": {"Vzz_1e21_V_per_m2": 3.18, "asymmetry": 0.04}, "C6": {"Vzz_1e21_V_per_m2": 2.75, "asymmetry": 0.22}, "C7": {"Vzz_1e21_V_per_m2": 2.96, "asymmetry": 0.14}, "C8": {"Vzz_1e21_V_per_m2": 3.13, "asymmetry": 0.03}, "C9": {"Vzz_1e21_V_per_m2": 2.92, "asymmetry": 0.13}, "C10": {"Vzz_1e21_V_per_m2": 2.67, "asymmetry": 0.5}, "C11": {"Vzz_1e21_V_per_m2": 2.78, "asymmetry": 0.2}, "C12": {"Vzz_1e21_V_per_m2": 3.17, "asymmetry": 0.06}, "C13": {"Vzz_1e21_V_per_m2": 2.78, "asymmetry": 0.21}, "C14": {"Vzz_1e21_V_per_m2": 2.56, "asymmetry": 0.19}, "C15": {"Vzz_1e21_V_per_m2": 2.63, "asymmetry": 0.57}, "C16": {"Vzz_1e21_V_per_m2": 1.36, "asymmetry": 0.68}, "C17": {"Vzz_1e21_V_per_m2": 3.92, "asymmetry": 0.57}, "C18": {"Vzz_1e21_V_per_m2": 2.86, "asymmetry": 0.13}, "C19": {"Vzz_1e21_V_per_m2": -2.17, "asymmetry": 0.54}, "C20": {"Vzz_1e21_V_per_m2": -3.55, "asymmetry": 0.57}, "C21": {"Vzz_1e21_V_per_m2": 1.36, "asymmetry": 0.78}, "C22": {"Vzz_1e21_V_per_m2": 2.92, "asymmetry": 0.16}, "C23": {"Vzz_1e21_V_per_m2": 2.65, "asymmetry": 0.23}, "C24": {"Vzz_1e21_V_per_m2": 3.69, "asymmetry": 0.73}, "C25": {"Vzz_1e21_V_per_m2": 2.68, "asymmetry": 0.28}, "C26": {"Vzz_1e21_V_per_m2": 3.11, "asymmetry": 0.19}, "C27": {"Vzz_1e21_V_per_m2": -2.18, "asymmetry": 0.33}, "C28": {"Vzz_1e21_V_per_m2": -3.68, "asymmetry": 0.59}, "H1": {"Vzz_1e21_V_per_m2": 2.85, "asymmetry": 0.07, "isotope": "2H", "quadrupole_coupling_size_MHz": 0.197, "highest_NQR_line_MHz": 0.151}, "H2": {"Vzz_1e21_V_per_m2": 2.79, "asymmetry": 0.07, "isotope": "2H", "quadrupole_coupling_size_MHz": 0.193, "highest_NQR_line_MHz": 0.148}, "H3": {"Vzz_1e21_V_per_m2": 2.86, "asymmetry": 0.07, "isotope": "2H", "quadrupole_coupling_size_MHz": 0.198, "highest_NQR_line_MHz": 0.152}, "H4": {"Vzz_1e21_V_per_m2": 2.88, "asymmetry": 0.06, "isotope": "2H", "quadrupole_coupling_size_MHz": 0.199, "highest_NQR_line_MHz": 0.152}, "H5": {"Vzz_1e21_V_per_m2": 2.87, "asymmetry": 0.05, "isotope": "2H", "quadrupole_coupling_size_MHz": 0.198, "highest_NQR_line_MHz": 0.152}, "H6": {"Vzz_1e21_V_per_m2": 2.84, "asymmetry": 0.07, "isotope": "2H", "quadrupole_coupling_size_MHz": 0.196, "highest_NQR_line_MHz": 0.15}, "H7": {"Vzz_1e21_V_per_m2": 2.81, "asymmetry": 0.08, "isotope": "2H", "quadrupole_coupling_size_MHz": 0.194, "highest_NQR_line_MHz": 0.15}, "H8": {"Vzz_1e21_V_per_m2": 2.88, "asymmetry": 0.07, "isotope": "2H", "quadrupole_coupling_size_MHz": 0.199, "highest_NQR_line_MHz": 0.153}, "H9": {"Vzz_1e21_V_per_m2": 2.62, "asymmetry": 0.01, "isotope": "2H", "quadrupole_coupling_size_MHz": 0.181, "highest_NQR_line_MHz": 0.136}, "H10": {"Vzz_1e21_V_per_m2": 2.67, "asymmetry": 0.04, "isotope": "2H", "quadrupole_coupling_size_MHz": 0.184, "highest_NQR_line_MHz": 0.14}, "H11": {"Vzz_1e21_V_per_m2": 2.8, "asymmetry": 0.06, "isotope": "2H", "quadrupole_coupling_size_MHz": 0.193, "highest_NQR_line_MHz": 0.148}, "H12": {"Vzz_1e21_V_per_m2": 2.85, "asymmetry": 0.07, "isotope": "2H", "quadrupole_coupling_size_MHz": 0.197, "highest_NQR_line_MHz": 0.151}, "H13": {"Vzz_1e21_V_per_m2": 2.71, "asymmetry": 0.02, "isotope": "2H", "quadrupole_coupling_size_MHz": 0.187, "highest_NQR_line_MHz": 0.141}, "H14": {"Vzz_1e21_V_per_m2": 2.72, "asymmetry": 0.04, "isotope": "2H", "quadrupole_coupling_size_MHz": 0.188, "highest_NQR_line_MHz": 0.143}, "H15": {"Vzz_1e21_V_per_m2": 2.87, "asymmetry": 0.07, "isotope": "2H", "quadrupole_coupling_size_MHz": 0.198, "highest_NQR_line_MHz": 0.152}, "H16": {"Vzz_1e21_V_per_m2": 2.71, "asymmetry": 0.02, "isotope": "2H", "quadrupole_coupling_size_MHz": 0.188, "highest_NQR_line_MHz": 0.142}, "H17": {"Vzz_1e21_V_per_m2": 2.9, "asymmetry": 0.05, "isotope": "2H", "quadrupole_coupling_size_MHz": 0.201, "highest_NQR_line_MHz": 0.153}, "H18": {"Vzz_1e21_V_per_m2": 2.63, "asymmetry": 0.01, "isotope": "2H", "quadrupole_coupling_size_MHz": 0.182, "highest_NQR_line_MHz": 0.137}, "H19": {"Vzz_1e21_V_per_m2": 2.71, "asymmetry": 0.06, "isotope": "2H", "quadrupole_coupling_size_MHz": 0.187, "highest_NQR_line_MHz": 0.144}, "H20": {"Vzz_1e21_V_per_m2": 2.8, "asymmetry": 0.07, "isotope": "2H", "quadrupole_coupling_size_MHz": 0.194, "highest_NQR_line_MHz": 0.149}, "H21": {"Vzz_1e21_V_per_m2": 2.81, "asymmetry": 0.05, "isotope": "2H", "quadrupole_coupling_size_MHz": 0.194, "highest_NQR_line_MHz": 0.148}, "H22": {"Vzz_1e21_V_per_m2": 2.86, "asymmetry": 0.07, "isotope": "2H", "quadrupole_coupling_size_MHz": 0.198, "highest_NQR_line_MHz": 0.152}, "H23": {"Vzz_1e21_V_per_m2": 2.9, "asymmetry": 0.05, "isotope": "2H", "quadrupole_coupling_size_MHz": 0.2, "highest_NQR_line_MHz": 0.153}, "H24": {"Vzz_1e21_V_per_m2": 2.8, "asymmetry": 0.06, "isotope": "2H", "quadrupole_coupling_size_MHz": 0.193, "highest_NQR_line_MHz": 0.148}, "O1": {"Vzz_1e21_V_per_m2": 16.0, "asymmetry": 0.32, "isotope": "17O", "quadrupole_coupling_size_MHz": 9.89, "highest_NQR_line_MHz": 2.91}, "O2": {"Vzz_1e21_V_per_m2": 16.0, "asymmetry": 0.26, "isotope": "17O", "quadrupole_coupling_size_MHz": 9.92, "highest_NQR_line_MHz": 2.94}, "S1": {"Vzz_1e21_V_per_m2": -18.3, "asymmetry": 0.2, "isotope": "33S", "quadrupole_coupling_size_MHz": 30.6, "highest_NQR_line_MHz": 15.4}, "S2": {"Vzz_1e21_V_per_m2": -18.7, "asymmetry": 0.24, "isotope": "33S", "quadrupole_coupling_size_MHz": 31.4, "highest_NQR_line_MHz": 15.8}, "Cl1": {"Vzz_1e21_V_per_m2": 34.7, "asymmetry": 0.13, "Vzz_axis": "towards a neighbouring C", "isotope": "35Cl", "quadrupole_coupling_size_MHz": 68.6, "highest_NQR_line_MHz": 34.4}, "Cl2": {"Vzz_1e21_V_per_m2": 36.1, "asymmetry": 0.05, "Vzz_axis": "towards a neighbouring C", "isotope": "35Cl", "quadrupole_coupling_size_MHz": 71.4, "highest_NQR_line_MHz": 35.7}, "Cl3": {"Vzz_1e21_V_per_m2": 36.2, "asymmetry": 0.05, "Vzz_axis": "towards a neighbouring C", "isotope": "35Cl", "quadrupole_coupling_size_MHz": 71.5, "highest_NQR_line_MHz": 35.8}, "Cl4": {"Vzz_1e21_V_per_m2": 34.2, "asymmetry": 0.12, "Vzz_axis": "towards a neighbouring C", "isotope": "35Cl", "quadrupole_coupling_size_MHz": 67.6, "highest_NQR_line_MHz": 33.9}}}, "structure": {"cell": {"a": 8.915, "b": 9.585, "c": 9.831, "alpha": 83.82, "beta": 62.31, "gamma": 62.04}, "sites": [["C", "1a", 0, 0, 0], ["C", "1a", 0.001, 0.0186, 0.8576], ["C", "1a", 0.0392, 0.3, 0.308], ["C", "1a", 0.0527, 0.3776, 0.7175], ["C", "1a", 0.0556, 0.393, 0.8553], ["C", "1a", 0.1179, 0.4024, 0.2766], ["C", "1a", 0.16, 0.1362, 0.2647], ["C", "1a", 0.2128, 0.2594, 0.5959], ["C", "1a", 0.2208, 0.2932, 0.8694], ["C", "1a", 0.3171, 0.343, 0.2016], ["C", "1a", 0.3524, 0.6274, 0.6222], ["C", "1a", 0.359, 0.0755, 0.1903], ["C", "1a", 0.3764, 0.1591, 0.611], ["C", "1a", 0.3753, 0.6394, 0.7498], ["C", "1a", 0.3829, 0.1762, 0.7471], ["C", "1a", 0.3972, 0.4563, 0.1764], ["C", "1a", 0.4229, 0.4781, 0.3142], ["C", "1a", 0.437, 0.1788, 0.1588], ["C", "1a", 0.4678, 0.6566, 0.4799], ["C", "1a", 0.5131, 0.6796, 0.7335], ["C", "1a", 0.5636, 0.0699, 0.7597], ["C", "1a", 0.6076, 0.6937, 0.464], ["C", "1a", 0.6331, 0.7036, 0.591], ["C", "1a", 0.7272, 0.1043, 0.6528], ["C", "1a", 0.8807, 0.8092, 0.0384], ["C", "1a", 0.881, 0.8291, 0.8963], ["C", "1a", 0.9398, 0.9342, 0.8078], ["C", "1a", 0.9399, 0.8953, 0.0882], ["H", "1a", 0.0476, 0.0645, 0.0403], ["H", "1a", 0.0522, 0.0966, 0.7855], ["H", "1a", 0.0243, 0.5301, 0.3112], ["H", "1a", 0.1, 0.0553, 0.2884], ["H", "1a", 0.2093, 0.2438, 0.4902], ["H", "1a", 0.2235, 0.3054, 0.9766], ["H", "1a", 0.2442, 0.5965, 0.6359], ["H", "1a", 0.2873, 0.6165, 0.861], ["H", "1a", 0.2995, 0.4908, 0.4246], ["H", "1a", 0.2963, 0.5734, 0.1656], ["H", "1a", 0.4537, 0.9479, 0.156], ["H", "1a", 0.5003, 0.0667, 0.5158], ["H", "1a", 0.535, 0.4164, 0.0708], ["H", "1a", 0.5374, 0.0819, 0.8788], ["H", "1a", 0.5919, 0.1321, 0.1004], ["H", "1a", 0.6126, 0.9451, 0.7251], ["H", "1a", 0.6969, 0.7143, 0.352], ["H", "1a", 0.7392, 0.1171, 0.5369], ["H", "1a", 0.7446, 0.7293, 0.579], ["H", "1a", 0.8343, 0.728, 0.1081], ["H", "1a", 0.8399, 0.7606, 0.8532], ["H", "1a", 0.8842, 0.3485, 0.3664], ["H", "1a", 0.925, 0.4555, 0.7056], ["H", "1a", 0.9286, 0.4806, 0.9528], ["O", "1a", 0.6118, 0.6485, 0.1759], ["O", "1a", 0.9712, 0.7941, 0.5705], ["S", "1a", 0.4313, 0.666, 0.314], ["S", "1a", 0.9685, 0.9406, 0.6146], ["Cl", "1a", 0.5375, 0.6961, 0.8954], ["Cl", "1a", 0.6335, 0.3114, 0.3084], ["Cl", "1a", 0.7033, 0.2817, 0.7212], ["Cl", "1a", 0.9422, 0.8675, 0.2654]], "relaxed_in": "r²SCAN+rVV10", "starting_structure": "a measured one from the Crystallography Open Database"}, "ground_state": {"method": "r²SCAN+rVV10", "program": "dft", "energy_above_hull_meV_per_atom": 207, "magnetic_order": "none"}, "notes_on_the_results": {"notes": ["By Löwdin's projections, Cl1's p orbital along the axis of Vzz holds 1.27 electrons, and the two across it 1.93 each on average; Cl2's p orbital along the axis of Vzz holds 1.28 electrons, and the two across it 1.95 each on average; Cl3's p orbital along the axis of Vzz holds 1.27 electrons, and the two across it 1.95 each on average. These counts move charge from anions to cations, so they compare only between sites with like neighbours, and to about 0.03 electron. In our tests such counts followed large changes of a gradient, but not always those of about 10%."]}, "run_times": {"this_property": ["r²SCAN+rVV10 single point with electric field gradients (60 atoms, 80 k-points): 46 s on 16 vCPUs (AMD EPYC).", "r²SCAN+rVV10 single point (60 atoms, 80 k-points): 74 s on 16 vCPUs (AMD EPYC).", "Together these used 32 vCPU-minutes."]}}